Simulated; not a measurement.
{"step": "Si–O + H₂ → Si–H + H–O", "site": "one of the stack's own Si–O bonds", "place": "0.6 Å into the amorphous SiO₂ from interface 1, orthorhombic Hf₀.₅Zr₀.₅O₂(100) under amorphous SiO₂", "stack": "orthorhombic Hf₀.₅Zr₀.₅O₂(100) on amorphous SiO₂", "series": ["the reactions of one bond (at Si159–O196, one of the stack's own Si–O bonds) in a stack of orthorhombic Hf₀.₅Zr₀.₅O₂(100) on amorphous SiO₂, by the reagent", "the step X–Y + H₂ → X–H + H–Y (X and Y are the bond's own atoms), at the bonds of one interface in a stack of orthorhombic Hf₀.₅Zr₀.₅O₂(100) on amorphous SiO₂, at interface 1, orthorhombic Hf₀.₅Zr₀.₅O₂(100) under amorphous SiO₂"], "model": "The clean cell has 261 atoms and is 11.3 × 11.3 Å in the plane. It repeats 13 Å of orthorhombic Hf₀.₅Zr₀.₅O₂ and 13 Å of amorphous SiO₂, with no vacuum. The periodic stack has 13 Å of orthorhombic Hf₀.₅Zr₀.₅O₂(100), at its own lattice, and 13 Å of amorphous SiO₂, with two abrupt interfaces and no hydrogen. The crystal's longest axis is normal to the interfaces, so it is polarised along them, and not across them. The glass was melted and quenched between the crystal's faces, with springs to keep the crystal whole, on the learned potential NEP89, and then annealed on the learned potential PET-MAD, while a restraint kept the layers from polarising along the normal. This one was chosen from 8 that r²SCAN relaxed, by their energies, gaps, built-in fields and odd coordinations. It was made with Hf, of which Zr then replaced half, in an ordered pattern. r²SCAN aged it by keeping whichever of 252 local disturbances lowered it, and relaxed its atoms and its period. It is one model of many possible local structures.", "method": "Plane-wave PAW DFT in our DFT code, with waves that fade out about a cutoff of 510 eV and end at 561, the one k-point (¼, ¼, ¼) and 0.01 eV of Gaussian smearing. A model of springs sketched routes for this step, with its possible partners and the sides from which they meet. PET-MAD and another learned potential followed those, and proposed 2 routes. The meta-GGA r²SCAN took a single point at each one's top, and relaxed the ends of each, with all atoms free in a fixed lattice. It ran a climbing-image nudged elastic band of five inner images on 1 of them. The screened hybrid HSE06 then relaxed that route's ends and band again. The values in the double range-separated hybrid HISS are single points on HSE06's structures. The values in r²SCAN+rVV10 and the GGA RPBE are single points on r²SCAN's structures. The periodic images of each stage's fitted dipole are removed by this study's own model of layered dielectrics. Every functional's start, top and end were solved with a search for lower electronic states. This is one step at one site of one model, and another mechanism can be lower. The energies have no vibrations, tunnelling or temperature.", "known_errors": "Against 10 measured activation energies of H₂'s reaction with dangling bonds and of the H's loss, with zero-point terms, HSE06 was 0.35 eV off on average (16% of their size). That missed our marks, but beat predicting no change between like cases. The others' mean misses were: HISS 0.36 eV (17%), r²SCAN 0.39 eV (18%). At the Si and Ge of a channel, its barriers counted from H₂ in the gas were on average 0.33 eV too low (21%), and its energies to free an H atom 0.48 eV too high (18%). Some of the measured barriers count from H₂ dissolved in the oxide, which could move that first error by 0.1 eV (6%) either way. Those are all in Si, SiGe, SiC or SiO₂, and no other material's, passivant's or step's energy was checked. In 162 cases drawn at random, a wider search from another seed found a top over 0.1 eV lower in r²SCAN for 11, by up to 1.05 eV (65% of its barrier). In 124 cases, VASP's r²SCAN barrier on the same structures differed by 0.01 eV on average (0.9%).", "notes": ["In HSE06 and r²SCAN an atom over 5 Å away moves by over 0.4 Å between the ends, so the energies may include a change in the stack itself."], "conventions": "The reaction energy is the end's less the start's. Each is this route's own local minimum, with the reactants or the products side by side, and their lowest form can lie well under it. Atoms keep their numbers in the clean stack, but for added ones and the site's own H, which follow those, and z runs across the layers. Each near atom is given in one periodic image, so a bond may cross the cell's edge. An IAO charge is an atom's charge in our DFT code's intrinsic atomic orbitals.", "bonds_in_HSE06": {"broken": ["Si159–O196", "H262–H263"], "formed": ["Hf49–O250", "Si159–H262", "O196–H263"]}, "barrier_eV": {"HSE06": 2.73, "HISS": 2.82, "r²SCAN": 2.76, "r²SCAN+rVV10": 2.78, "RPBE": 2.73}, "reverse_barrier_eV": {"HSE06": 0.67, "HISS": 0.68, "r²SCAN": 0.58, "r²SCAN+rVV10": 0.57, "RPBE": 0.6}, "reaction_energy_eV": {"HSE06": 2.07, "HISS": 2.14, "r²SCAN": 2.17, "r²SCAN+rVV10": 2.21, "RPBE": 2.13}, "eV over the neutral site alone and H₂ in the gas": {"start": {"HSE06": -0.02, "HISS": -0.04, "r²SCAN": -0.06, "r²SCAN+rVV10": -0.16, "RPBE": 0.1}, "top": {"HSE06": 2.72, "HISS": 2.78, "r²SCAN": 2.69, "r²SCAN+rVV10": 2.62, "RPBE": 2.83}, "end": {"HSE06": 2.05, "HISS": 2.11, "r²SCAN": 2.11, "r²SCAN+rVV10": 2.05, "RPBE": 2.23}}, "agreement_of_the_functionals": {"spread_of_the_barrier": "0.09 eV, or 3% of HSE06's barrier", "all_give_the_reaction_energy_one_sign": true}, "paths": {"HSE06": {"distance_along_it_angstrom": [0.0, 1.39, 3.01, 4.87, 6.75, 8.04, 9.82], "uncorrected_energy_eV": [0.0, 0.02, 0.16, 1.07, 2.74, 2.11, 2.07], "lengths_angstrom": {"Hf49–O250": [2.92, 2.92, 2.91, 2.82, 2.9, 2.46, 2.51], "Si159–O196": [1.69, 1.69, 1.69, 1.71, 2.42, 2.66, 2.55], "Si159–H262": [4.46, 3.88, 3.37, 2.55, 1.7, 1.47, 1.44], "O196–H263": [4.48, 4.9, 3.9, 2.46, 1.69, 0.99, 0.99], "H262–H263": [0.75, 0.75, 0.74, 0.73, 0.79, 1.27, 2.76]}}, "r²SCAN": {"distance_along_it_angstrom": [0.0, 1.46, 3.19, 4.65, 6.57, 7.8, 9.37], "uncorrected_energy_eV": [0.0, 0.04, 0.27, 1.04, 2.76, 2.23, 2.17], "lengths_angstrom": {"Hf49–O250": [2.9, 2.92, 2.88, 2.78, 2.86, 2.6, 2.53], "Si159–O196": [1.69, 1.69, 1.69, 1.71, 2.44, 2.69, 2.56], "Si159–H262": [4.48, 4.05, 3.25, 2.56, 1.71, 1.47, 1.44], "O196–H263": [4.46, 4.67, 3.64, 2.51, 1.69, 0.99, 0.99], "H262–H263": [0.75, 0.74, 0.74, 0.73, 0.78, 1.29, 2.76]}}}, "hydrogen's_vibrations_in_r²SCAN": {"moving_atoms_with_all_others_held": ["H262", "H263"], "harmonic_modes_per_cm": {"start": [142, 162, 217, 271, 459, 4366], "top": ["211i", 586, 663, 1375, 1422, 3724], "end": [699, 769, 1039, 1218, 2473, 2951], "H₂ in the gas": [4437]}, "zero_point_energy_to_add_eV": {"barrier": {"H": 0.133, "D": 0.094}, "top_over_H₂_in_the_gas": {"H": 0.21, "D": 0.15}, "reverse_barrier": {"H": -0.086, "D": -0.06}, "reaction_energy": {"H": 0.219, "D": 0.155}}}, "rates": {"about": "Estimates as (kT/h) exp(−barrier/kT), with any zero-point term above, and with no entropy or tunnelling. They are for atoms that already lie as at that end, so the supply of a reactant isn't in them. A barrier under 0.15 eV has none, nor has a path with no top between its ends, or an end that is held or that lies over a dip. The isotope ratio is from the harmonic partition functions of the modes above. An error of 0.1 eV is a factor of 18 at 125 °C, and of 6 at 400 °C.", "forward at 125 °C": {"log10_per_second": {"HSE06": -23.3, "HISS": -24.5, "r²SCAN": -23.7, "r²SCAN+rVV10": -24.0, "RPBE": -23.3}, "spread_in_decades": 1.2, "rate_over_that_with_D_for_every_moving_H": 0.8}, "forward at 400 °C": {"log10_per_second": {"HSE06": -8.3, "HISS": -9.0, "r²SCAN": -8.5, "r²SCAN+rVV10": -8.7, "RPBE": -8.3}, "spread_in_decades": 0.7, "rate_over_that_with_D_for_every_moving_H": 1.2}, "reverse at 125 °C": {"log10_per_second": {"HSE06": 5.5, "HISS": 5.4, "r²SCAN": 6.7, "r²SCAN+rVV10": 6.8, "RPBE": 6.4}, "spread_in_decades": 1.4, "rate_over_that_with_D_for_every_moving_H": 2.1}, "reverse at 400 °C": {"log10_per_second": {"HSE06": 8.8, "HISS": 8.7, "r²SCAN": 9.4, "r²SCAN+rVV10": 9.5, "RPBE": 9.3}, "spread_in_decades": 0.8, "rate_over_that_with_D_for_every_moving_H": 1.6}}, "electrons_in_HSE06": {"gap of orthorhombic Hf₀.₅Zr₀.₅O₂, eV": 5.57, "start": {"iao_charges": {"H262": 0.0, "H263": 0.01, "Si159": 1.78, "O196": -0.82}}, "top": {"iao_charges": {"H262": 0.06, "H263": 0.11, "Si159": 1.74, "O196": -0.79}, "localised orbitals over the valence edge of orthorhombic Hf₀.₅Zr₀.₅O₂": [{"eV": 0.15, "spin": "both", "filling": 1.0, "largest_shares": {"O196": 0.29, "O128": 0.15, "O135": 0.1, "O138": 0.04}}]}, "end": {"iao_charges": {"H262": -0.21, "H263": 0.36, "Si159": 1.54, "O196": -0.75}, "localised orbitals over the valence edge of orthorhombic Hf₀.₅Zr₀.₅O₂": [{"eV": 0.71, "spin": "both", "filling": 1.0, "largest_shares": {"H262": 0.36, "O138": 0.17, "O205": 0.1, "O196": 0.07}}]}}, "ends_in_HSE06": {"start": [{"atom": "H262", "bonds_angstrom": {"H263": 0.747}}, {"atom": "H263", "bonds_angstrom": {"H262": 0.747}}, {"atom": "Si159", "bonds_angstrom": {"O135": 1.596, "O138": 1.601, "O237": 1.622, "O196": 1.687}, "bond_angles_degrees": [93.8, 99.2, 106.2, 113.7, 118.3, 124.3]}, {"atom": "O196", "bonds_angstrom": {"Si159": 1.687, "Zr43": 2.093, "Hf50": 2.098}, "bond_angles_degrees": [95.4, 110.8, 146.5]}], "end": [{"atom": "H262", "bonds_angstrom": {"Si159": 1.438}}, {"atom": "H263", "bonds_angstrom": {"O196": 0.989}}, {"atom": "Si159", "bonds_angstrom": {"H262": 1.438, "O135": 1.622, "O138": 1.636, "O237": 1.64}, "bond_angles_degrees": [98.4, 105.2, 105.6, 111.3, 115.2, 121.4]}, {"atom": "O196", "bonds_angstrom": {"H263": 0.989, "Zr43": 2.08, "Hf50": 2.085}, "bond_angles_degrees": [105.1, 112.4, 119.7]}]}, "near_atoms_in_HSE06_angstrom": {"start": {"H263": [1.52, 1.55, 2.05], "H262": [2.04, 2.08, 1.92], "O196": [-0.52, -0.8, -1.17], "Si159": [-1.25, -0.49, 0.32], "O205": [1.09, 1.13, -0.83], "O237": [-0.63, -1.72, 1.17], "O138": [-0.99, 0.83, 1.2], "O135": [-2.72, -0.77, -0.23], "Si187": [2.58, 0.64, -0.42], "Zr43": [0.94, -0.21, -2.55], "O137": [-1.7, 1.63, -1.71], "O229": [-0.81, 3.25, 0.18], "O239": [2.97, -0.58, 0.61], "Si154": [-0.36, -3.11, 0.39], "Hf49": [-0.17, 2.88, -1.68], "Si176": [-1.65, 2.32, 1.18], "Hf50": [-2.29, -1.35, -2.15], "O145": [1.01, -3.19, -0.42], "O242": [-1.63, -3.34, -0.72], "O105": [-0.79, -0.79, -3.74], "O128": [1.15, -2.31, -2.95], "O244": [-3.22, 2.11, 0.82], "O199": [3.77, 1.68, -0.47], "Hf48": [2.39, -3.57, -1.88], "O119": [-1.91, -3.08, -3.37], "O250": [-0.06, -5.62, -1.02], "O218": [4.28, 2.53, 3.45], "O246": [1.95, 2.43, 5.2]}, "top, those over 0.1 Å from the start": {"H263": [0.0, 0.0, 0.0], "H262": [0.02, 0.35, 0.7], "O196": [-0.37, -1.02, -1.3], "Si159": [-1.44, -0.5, 0.82], "O205": [1.17, 1.14, -0.91], "O237": [-0.7, -1.83, 1.3], "O138": [-1.54, 0.68, 1.89], "O135": [-2.64, -0.71, -0.17], "Si187": [2.65, 0.61, -0.49], "O137": [-1.69, 1.53, -1.69], "O229": [-0.77, 2.85, 0.4], "Hf49": [-0.19, 2.79, -1.56], "Si176": [-1.81, 2.26, 1.47], "Hf50": [-2.15, -1.36, -2.11], "O128": [1.23, -2.38, -3.01], "O244": [-3.32, 2.18, 0.91], "O250": [-0.12, -5.73, -0.94], "O218": [4.12, 2.55, 3.37]}, "end, those over 0.1 Å from the start": {"H263": [0.29, -2.01, -1.17], "H262": [0.02, 0.23, 0.42], "O196": [-0.21, -1.19, -1.39], "Si159": [-1.18, -0.43, 0.84], "O205": [1.13, 1.2, -1.0], "O237": [-0.71, -1.91, 1.36], "O138": [-1.62, 0.61, 2.03], "O135": [-2.4, -0.7, -0.19], "Zr43": [1.0, -0.13, -2.71], "O137": [-1.61, 1.52, -1.74], "O229": [-0.84, 2.82, 0.55], "Si154": [-0.43, -3.23, 0.49], "Hf49": [-0.25, 2.89, -1.33], "Si176": [-1.88, 2.15, 1.6], "Hf50": [-2.18, -1.34, -2.07], "O145": [0.87, -3.29, -0.47], "O242": [-1.65, -3.44, -0.64], "O128": [1.29, -2.33, -3.04], "O244": [-3.36, 2.14, 0.95], "O250": [-0.18, -5.99, -0.86], "O218": [4.05, 2.55, 3.34], "O246": [1.83, 2.47, 5.21]}}, "run_times": ["r²SCAN relaxation in our DFT code (261 atoms): 148 s on 16 vCPUs (AMD EPYC).", "r²SCAN single point with a search for lower states in our DFT code, 4 runs (261 to 263 atoms): 239 to 351 s each on 16 vCPUs (AMD EPYC, Intel Xeon).", "sketches of the reaction's routes from a model of springs: 3 s on 2 vCPUs (AMD EPYC).", "searches for saddles and their ends with a learned potential, and not DFT (263 atoms): 60 s on one shared H100.", "r²SCAN single point in our DFT code, 2 runs (263 atoms): 64 to 117 s each on 16 vCPUs (AMD EPYC, Intel Xeon).", "r²SCAN relaxation of a reaction's end in our DFT code, 4 runs (263 atoms): 160 to 524 s each on 16 vCPUs (AMD EPYC, Intel Xeon).", "search of the reaction's routes with the learned potential PET-MAD (263 atoms): 799 s on 16 vCPUs (Intel Xeon).", "r²SCAN elastic band in our DFT code (263 atoms): 2,480 s on 16 vCPUs (Intel Xeon).", "HSE06 relaxation in our DFT code (261 atoms): 552 s on 16 vCPUs (AMD EPYC).", "HSE06 single point with a search for lower states in our DFT code (261 atoms): 51 s on one H200.", "HSE06 relaxation of a reaction's end in our DFT code, 2 runs (263 atoms): 619 to 649 s each on 16 vCPUs (AMD EPYC).", "HSE06 elastic band in our DFT code (263 atoms): 15,449 s on 32 vCPUs (Intel Xeon).", "HSE06 single point with a search for lower states in our DFT code, 3 runs (263 atoms): 53 to 57 s each on one H100.", "HISS single point with a search for lower states in our DFT code, 4 runs (261 to 263 atoms): 71 to 76 s each on one H100.", "RPBE single point with a search for lower states in our DFT code, 4 runs (261 to 263 atoms): 124 to 157 s each on 16 vCPUs (AMD EPYC, Intel Xeon).", "r²SCAN+rVV10 single point with a search for lower states in our DFT code, 4 runs (261 to 263 atoms): 142 to 335 s each on 16 vCPUs (AMD EPYC, Intel Xeon).", "r²SCAN displacements of hydrogen in our DFT code, 3 runs (263 atoms): 599 to 750 s each on 16 vCPUs (Intel Xeon)."]}